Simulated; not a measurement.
{"formula": "Ca2SnO4", "space_group": "Pbam", "property": "lattice thermal conductivity", "of": {"temperature_K": 300}, "method": {"name": "the phonons' Boltzmann equation with three-phonon, four-phonon and isotope scattering, and wave-like tunnelling between branches, on forces from r²SCAN", "program": "The DFT code, phono3py 4.13 and FourPhonon 1.3, with our own scripts for the force constants", "known_error": "In our test of r²SCAN near 300 K on 44 crystals that are bonded in three dimensions, it lay typically 13% above single crystals' measured values and 50% above polycrystals', and one in ten was off by a factor of 2."}, "notes": ["The crystal is taken as perfectly ordered, and any mixing of its elements on one kind of site, as in a solid solution, would usually lower the conductivity, and greatly if their masses differ widely.", "The conductivity is a mean over directions, for the perfect lattice as it is at 0 K, whether or not that survives to this temperature.", "The force constants were fitted to the forces in 100 randomly displaced supercells, with Born charges found by perturbation theory with r²SCAN.", "The strongest bonds set the cubic forces' share, which says little of a loosely held atom.", "The carriers' medians are weighted by the heat that each mode carries, and that of the free path needn't be the product of the other two. These medians follow whichever modes still carry the heat, so more scattering can raise them.", "Branches are counted from the lowest at each wavevector.", "The phonons' mesh has 675 wavevectors, and a listed mode's share of the heat is that of all its equivalent wavevectors together. The modes nearest Γ also stand for the longer waves that the mesh misses, so their shares, and those of the lowest frequencies, depend on the mesh.", "Tunnelling between branches is in the conductivity, and is left out of the shares of the heat and of the medians. Tunnelling isn't calculated again for any figure in grains, with one isotope or without four-phonon scattering.", "The grains' walls are taken to scatter every phonon.", "Wavevectors q are in the reciprocal axes of the conventional cell.", "The values leave out spin–orbit coupling.", "The remaining notes are on the crystal's structure and ground state.", "The gap in r²SCAN is typically 20 to 30% too narrow, by our tests."], "values": {"conductivity_W_per_m_K": 11, "conductivity_by_axis_W_per_m_K": {"a": 8.7, "b": 8.7, "c": 17}, "isotopically_pure_conductivity_W_per_m_K": 12, "conductivity_in_100_nm_grains_W_per_m_K": 7.4, "lattice_thermal_diffusivity_mm2_per_s": 4.5, "isochoric_heat_capacity_MJ_per_m3_K": 2.53, "heat_carriers": {"median_free_path_nm": 33, "median_speed_km_per_s": 3.5, "median_lifetime_ps": 8.4, "percent_of_heat_capacity_that_carries_half_the_heat": 1.2}, "frequency_below_which_heat_is_carried_cm-1": {"50%": 84, "90%": 245}, "percent_of_heat_by_frequency_cm-1": {"0 to 50": 23, "50 to 100": 34, "100 to 150": 15, "150 to 200": 11, "200 to 250": 7, "250 to 300": 3, "300 to 350": 2, "over 350": 4}, "percent_of_heat_by_branch": {"1": 16, "2": 24, "3": 21, "4": 6, "5": 6, "6": 3, "7 to 42": 25}, "modes_that_carry_the_most_heat": [{"branch": 3, "at": "q = (0, 0, 1/15)", "equivalent_wavevectors": 2, "frequency_cm-1": 50, "speed_km_per_s": 7.3, "lifetime_ps": 65, "percent_of_heat": 4.0}, {"branch": 2, "at": "q = (0, 0, 1/15)", "equivalent_wavevectors": 2, "frequency_cm-1": 29, "speed_km_per_s": 4.2, "lifetime_ps": 150, "percent_of_heat": 2.9}, {"branch": 2, "at": "q = (1/9, 0, 1/15)", "equivalent_wavevectors": 4, "frequency_cm-1": 43, "speed_km_per_s": 4.5, "lifetime_ps": 73, "percent_of_heat": 2.8}, {"branch": 2, "at": "q = (0, 1/5, 0)", "equivalent_wavevectors": 2, "frequency_cm-1": 29, "speed_km_per_s": 4.1, "lifetime_ps": 140, "percent_of_heat": 2.8}, {"branch": 3, "at": "q = (1/9, 0, 0)", "equivalent_wavevectors": 2, "frequency_cm-1": 47, "speed_km_per_s": 7.2, "lifetime_ps": 49, "percent_of_heat": 2.7}, {"branch": 3, "at": "q = (0, 1/5, 1/15)", "equivalent_wavevectors": 4, "frequency_cm-1": 68, "speed_km_per_s": 6.9, "lifetime_ps": 24, "percent_of_heat": 2.2}, {"branch": 2, "at": "q = (1/9, 1/5, 1/15)", "equivalent_wavevectors": 8, "frequency_cm-1": 51, "speed_km_per_s": 4.3, "lifetime_ps": 33, "percent_of_heat": 2.1}, {"branch": 3, "at": "q = (0, 1/5, 0)", "equivalent_wavevectors": 2, "frequency_cm-1": 42, "speed_km_per_s": 6.1, "lifetime_ps": 37, "percent_of_heat": 1.6}], "heat_capacity_weighted_anharmonic_linewidth_percent_of_frequency": 1.4, "cubic_forces_at_classical_thermal_displacements_percent_of_harmonic": 16, "four_phonon_percent_of_heat_carrying_phonons_scattering": 6, "tunnelling_percent_of_conductivity": 3}, "structure": {"cell": {"a": 5.745, "b": 9.714, "c": 3.266}, "sites": [["Ca", "4g", 0.0703, 0.3183, 0], ["Sn", "2b", 0, 0, 0.5], ["O", "4g", 0.2274, 0.0484, 0], ["O", "4h", 0.1356, 0.8072, 0.5]], "relaxed_in": "r²SCAN", "starting_structure": "a measured one from the Crystallography Open Database"}, "ground_state": {"method": "r²SCAN", "program": "dft", "energy_above_hull_meV_per_atom": 0, "magnetic_order": "none"}, "notes_on_the_results": {"notes": ["The conductivity would be 6% higher without four-phonon scattering, and unchanged in the relaxation-time approximation.", "Our own correction for the longest sound waves, which phono3py's mesh samples poorly, gives 13% of the conductivity.", "A separate calculation of its harmonic spectrum, by frozen waves, found no imaginary mode at its own wavevectors."]}, "run_times": {"this_property": ["Drawing of randomly displaced supercells: 2 s on 4 vCPUs (AMD EPYC).", "r²SCAN single point, 40 runs: from 25 s (70 atoms, 2 k-points) to 81 s (42 atoms, 12 k-points) on 4 vCPUs, summing to 28 min.", "r²SCAN single point, 64 runs: from 6 s (56 atoms, 2×2×2 k-mesh) to 89 s (70 atoms, 12 k-points) on 16 vCPUs, summing to 22 min.", "r²SCAN DFPT permittivity and Born charges with their ground state (14 atoms, 60 k-points, 240-point k-mesh for the field's response in a reduced basis): 2.4 min on 16 vCPUs (AMD EPYC).", "phono3py and FourPhonon, phonon Boltzmann transport with three-phonon scattering and randomly sampled four-phonon processes, after a fit of force constants to given forces (14 atoms, 675 three-phonon q-points): 6.5 min on 16 vCPUs (AMD EPYC).", "Together these used 10 vCPU-hours."]}}